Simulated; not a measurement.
{"material": "amorphous SiO₂/largely crystalline HfO₂ with an oxide layer of 50% Sn and 50% Zr", "family": "dipole layers between amorphous silica and largely crystalline hafnia", "design": {"dopant": "Zr", "codopant": "Sn", "share": 50}, "added_cations_1e14_per_cm2": {"Sn": 3.63, "Zr": 3.63}, "method": "Learned potentials made this structure. NEP89 quenched the two films, and PET-MAD relaxed them, and then, with every mass set to 25 u, melted the middle of the stack at 5000 K, held it at 3200 K for 4.5 ps, cooled it to 1400 K in 9 ps and then to 100 K, and relaxed it. r²SCAN at 500 eV (PAW, Γ point, dipole correction) then relaxed it for up to 12 steps, towards 0.12 eV/Å. Atoms tagged 0 stayed where the potentials put them, and those tagged 2 moved as one body. The undoped stacks' and crystalline oxides' values were calculated beforehand in the DFT code, with the same PAW files. A threshold shift is the vacuum step of a blank, which is the same stack with a layer of HfO₂, less this stack's.", "check_against_measurements": "This method missed its check: for six elements, differences between mean shifts were 0.32 V off, where 0.25 was allowed and predicting no change gives 0.44. That supports a large change's direction, and not its size. The other quantities are unchecked. No measured shift was compared for Sn. No measured shift was compared for Zr.", "limits": "There is no silicon channel, gate metal or fixed charge, and the layer was put at the interface by hand. The potentials have no explicit long-range electrostatics. PET-MAD's energies favour large dipoles more than r²SCAN's do, so it probably exaggerates differences between layers. The slab's free faces can set its gap. The melt's height is fixed by an assumed volume for each oxide, which the added thickness mostly repeats.", "note": "This is one small glass. Its step scatters from glass to glass by 0.6 to 1.2 V, depending on the layer, so only the mean of many is a prediction. A state's shares are as the DFT code divides it among the atoms, and another division would give other shares.", "zero_of_the_shifts": "The blank only adds HfO₂ to HfO₂, which should shift nothing, yet its vacuum step lies 0.26 ± 0.05 V from that of the stack with no layer, for an unknown cause. So the zero of these shifts is unsure by about that much, and those from the blank were mostly more negative than the measured ones. This layer's mean shift is negative from the blank and positive from the stack with no layer, so the calculation doesn't show which way it moves a threshold.", "threshold_shift_of_all_cells_V": {"mean": -0.092, "standard_error": 0.066, "cells": 121, "mean_from_the_stack_with_no_layer": 0.193}, "r2SCAN": {"vacuum_step_hafnia_less_silica_eV": -2.073, "slab_gap_eV": 2.965, "highest_filled_state_shares": {"Si": 0.0, "O": 0.94, "Hf": 0.04, "Zr": 0.01, "Sn": 0.01}, "lowest_empty_state_shares": {"Si": 0.04, "O": 0.54, "Hf": 0.0, "Zr": 0.01, "Sn": 0.4}, "threshold_shift_V": 0.379, "largest_force_left_eV_per_angstrom": 0.401, "dopants": {"Sn": {"effective_coordination_number": 4.83, "oxygen_bond_angstrom": 2.033, "share_of_its_oxygens_on_Si": 0.39, "share_of_its_oxygens_on_Hf": 0.44}, "Zr": {"effective_coordination_number": 5.32, "oxygen_bond_angstrom": 2.08, "share_of_its_oxygens_on_Si": 0.3, "share_of_its_oxygens_on_Hf": 0.61}}, "Si_O_Si_bridges": 41, "oxygens_on_one_Si": 14, "O_O_bonds": 0}, "structure_from_the_learned_potentials": {"cell_angstrom": [10.5, 10.5, 29.0], "elements": "Si O O O O O Si O O O O O Si Si O Si O O O Si O O O Si O Si Si Si O O Si Si O Si Si Si O O O Si Si O Si O O Si O O O O O Si O Si O O O O Si O Si O Si O O O O O O O O O O O O O O O Hf Hf O O O O O Hf Hf Hf Hf O O O O O O O Hf O Hf Hf O Hf O Hf Hf O O O O O Hf O O O O O O Hf O O O Hf O O Hf Hf O Hf O O Hf O Hf Hf O Hf O O O O O O Hf Hf O Zr O O O O Sn O O O O O O O Sn Zr O O Zr Sn Sn O O Zr", "tags": "110111110011111110000100100001110110001000001000001010101010001011100111111222121221212111212211212222212221112112122112121111122212212211122211111111111111111111111111", "positions_angstrom": [[10.452, 1.305, 11.601], [0.004, 4.126, 14.582], [5.498, 1.942, 7.708], [5.594, 8.451, 11.879], [7.588, 3.718, 11.252], [3.955, 7.518, 9.826], [2.579, 6.815, 9.382], [4.554, 5.541, 15.431], [8.62, 5.064, 6.608], [3.021, 6.167, 7.914], [4.894, 3.891, 13.228], [6.273, 7.282, 14.154], [4.921, 8.669, 10.412], [8.553, 3.536, 12.571], [2.319, 8.347, 12.243], [9.026, 9.818, 13.281], [5.445, 4.671, 10.39], [2.45, 4.68, 5.705], [6.457, 4.384, 7.937], [3.416, 8.642, 6.169], [3.221, 0.674, 7.348], [7.888, 5.702, 9.346], [1.993, 8.897, 6.965], [6.089, 3.212, 6.886], [9.441, 0.07, 11.896], [8.752, 9.887, 7.23], [2.376, 6.126, 6.4], [6.188, 8.374, 7.72], [5.011, 3.895, 5.882], [3.942, 2.013, 9.84], [2.157, 6.75, 12.273], [7.554, 1.7, 14.847], [9.232, 0.253, 5.931], [7.008, 5.162, 10.633], [10.151, 5.522, 13.846], [0.744, 7.982, 7.492], [3.233, 3.182, 7.701], [9.786, 8.64, 7.403], [1.2, 7.639, 9.019], [7.53, 5.58, 7.724], [8.826, 3.444, 6.51], [0.48, 1.343, 7.548], [0.002, 1.269, 5.989], [3.533, 9.895, 5.139], [2.157, 6.047, 10.766], [3.462, 3.5, 6.102], [7.404, 2.807, 6.038], [4.726, 8.61, 7.102], [8.807, 0.345, 8.55], [3.287, 2.171, 5.195], [8.12, 8.552, 12.832], [3.953, 1.818, 8.25], [1.464, 0.97, 11.978], [2.821, 0.724, 5.742], [3.364, 6.055, 13.116], [9.991, 2.781, 5.582], [0.56, 1.528, 15.675], [9.069, 2.975, 8.052], [6.776, 7.642, 12.671], [6.768, 6.92, 7.302], [9.789, 1.638, 8.609], [0.836, 6.633, 6.562], [3.887, 4.9, 14.109], [7.237, 9.408, 7.056], [10.373, 9.48, 14.109], [10.394, 1.781, 10.058], [2.85, 3.724, 14.589], [3.229, 7.18, 5.488], [1.272, 0.677, 5.228], [7.016, 6.353, 11.713], [8.993, 5.063, 12.822], [6.125, 8.714, 9.305], [6.54, 3.679, 18.194], [4.212, 8.734, 16.059], [9.018, 1.944, 20.168], [10.121, 5.321, 23.812], [2.064, 5.327, 23.851], [7.632, 3.579, 22.043], [5.1, 3.627, 19.721], [0.916, 0.071, 23.432], [8.903, 0.199, 18.371], [10.158, 3.57, 21.854], [2.065, 8.82, 23.851], [3.213, 0.208, 14.188], [4.866, 5.333, 23.793], [2.477, 8.775, 18.404], [3.496, 8.826, 22.317], [0.013, 3.417, 19.748], [5.117, 7.082, 19.67], [5.945, 1.394, 15.129], [4.867, 1.832, 23.795], [9.57, 8.915, 16.752], [10.158, 7.073, 21.855], [4.907, 7.078, 21.834], [6.328, 1.874, 20.011], [9.155, 3.726, 18.142], [8.749, 5.328, 22.339], [3.799, 8.737, 20.162], [8.748, 1.829, 22.339], [0.916, 7.073, 23.434], [7.634, 7.08, 22.044], [6.157, 0.081, 23.426], [4.866, 8.83, 23.791], [5.088, 10.439, 16.453], [0.918, 3.572, 23.434], [2.378, 0.073, 22.033], [4.906, 3.576, 21.838], [3.668, 1.53, 16.467], [3.918, 10.343, 18.247], [3.813, 1.782, 20.048], [6.158, 3.58, 23.426], [1.599, 8.504, 16.331], [6.296, 5.395, 20.047], [7.306, 5.33, 23.856], [8.314, 2.181, 16.222], [2.38, 3.576, 22.036], [10.121, 8.829, 23.811], [2.656, 1.743, 18.3], [6.497, 6.764, 17.828], [2.068, 1.822, 23.851], [6.364, 0.489, 17.963], [6.158, 7.08, 23.423], [3.767, 6.976, 18.106], [1.26, 7.113, 18.383], [10.431, 0.061, 19.732], [7.921, 8.904, 18.011], [1.12, 1.698, 20.005], [3.497, 1.825, 22.319], [7.308, 1.832, 23.861], [7.63, 0.082, 22.045], [0.125, 7.095, 16.566], [7.306, 8.832, 23.857], [3.496, 5.328, 22.319], [5.272, 0.08, 19.769], [2.378, 7.076, 22.032], [8.748, 8.831, 22.337], [9.056, 8.73, 20.102], [1.106, 8.913, 19.944], [1.032, 5.153, 19.834], [4.905, 0.079, 21.838], [10.126, 1.822, 23.807], [10.156, 0.069, 21.852], [10.348, 7.078, 19.832], [7.715, 5.306, 18.629], [9.836, 2.594, 12.372], [3.965, 2.073, 14.439], [0.807, 6.276, 13.029], [1.308, 0.054, 17.966], [1.084, 5.247, 16.761], [3.774, 5.373, 20.167], [2.984, 10.253, 12.258], [3.624, 3.668, 18.268], [6.335, 8.821, 19.521], [9.115, 6.877, 18.099], [9.002, 5.384, 20.228], [9.604, 6.498, 15.008], [8.154, 0.342, 14.222], [6.719, 9.025, 16.434], [2.437, 5.318, 18.346], [10.404, 3.258, 16.305], [1.121, 3.022, 17.961], [7.645, 2.901, 13.759], [5.481, 7.26, 15.969], [0.476, 10.112, 15.902], [4.802, 3.067, 11.293], [4.339, 1.542, 12.424], [4.008, 9.978, 10.59], [7.743, 1.964, 18.46]]}, "structure_after_r2SCAN": {"cell_angstrom": [10.5, 10.5, 29.0], "elements": "Si O O O O O Si O O O O O Si Si O Si O O O Si O O O Si O Si Si Si O O Si Si O Si Si Si O O O Si Si O Si O O Si O O O O O Si O Si O O O O Si O Si O Si O O O O O O O O O O O O O O O Hf Hf O O O O O Hf Hf Hf Hf O O O O O O O Hf O Hf Hf O Hf O Hf Hf O O O O O Hf O O O O O O Hf O O O Hf O O Hf Hf O Hf O O Hf O Hf Hf O Hf O O O O O O Hf Hf O Zr O O O O Sn O O O O O O O Sn Zr O O Zr Sn Sn O O Zr", "tags": "110111110011111110000100100001110110001000001000001010101010001011100111111222121221212111212211212222212221112112122112121111122212212211122211111111111111111111111111", "positions_angstrom": [[10.575, 1.231, 11.512], [0.475, 4.037, 14.414], [5.498, 1.942, 7.708], [5.746, 8.232, 11.878], [8.058, 3.622, 11.084], [4.022, 7.402, 9.844], [2.607, 6.78, 9.377], [4.746, 5.406, 15.363], [8.62, 5.064, 6.608], [3.021, 6.167, 7.914], [4.822, 3.605, 13.236], [6.637, 7.052, 14.107], [5.026, 8.514, 10.443], [8.76, 3.376, 12.532], [2.553, 8.139, 12.286], [9.24, 9.645, 13.103], [5.694, 4.315, 10.488], [2.45, 4.68, 5.705], [6.457, 4.384, 7.937], [3.416, 8.642, 6.169], [3.221, 0.674, 7.348], [7.97, 5.65, 9.304], [1.993, 8.897, 6.965], [6.089, 3.212, 6.886], [9.575, -0.021, 11.743], [8.752, 9.887, 7.23], [2.376, 6.126, 6.4], [6.188, 8.374, 7.72], [5.011, 3.895, 5.882], [3.901, 1.922, 9.858], [2.203, 6.569, 12.248], [7.798, 1.492, 14.695], [9.232, 0.253, 5.931], [7.228, 4.954, 10.593], [10.317, 5.399, 13.855], [0.744, 7.982, 7.492], [3.233, 3.182, 7.701], [9.786, 8.64, 7.403], [1.24, 7.639, 9.028], [7.53, 5.58, 7.724], [8.826, 3.444, 6.51], [0.48, 1.343, 7.548], [0.002, 1.269, 5.989], [3.533, 9.895, 5.139], [2.22, 5.937, 10.726], [3.462, 3.5, 6.102], [7.404, 2.807, 6.038], [4.726, 8.61, 7.102], [8.807, 0.345, 8.55], [3.287, 2.171, 5.195], [8.343, 8.373, 12.648], [3.953, 1.818, 8.25], [1.61, 0.857, 11.73], [2.821, 0.724, 5.742], [3.224, 5.698, 13.186], [9.991, 2.781, 5.582], [0.927, 1.313, 15.702], [9.069, 2.975, 8.052], [7.0, 7.448, 12.591], [6.768, 6.92, 7.302], [9.789, 1.638, 8.609], [0.836, 6.633, 6.562], [3.934, 4.67, 14.194], [7.237, 9.408, 7.056], [10.655, 9.311, 13.815], [10.407, 1.848, 10.039], [3.035, 3.442, 14.87], [3.229, 7.18, 5.488], [1.272, 0.677, 5.228], [7.18, 6.136, 11.674], [9.021, 4.884, 13.051], [6.184, 8.643, 9.312], [7.217, 3.512, 18.056], [4.741, 8.6, 15.806], [9.718, 1.756, 19.952], [10.815, 5.103, 23.643], [2.758, 5.109, 23.682], [8.326, 3.361, 21.874], [5.811, 3.423, 19.565], [1.61, -0.147, 23.263], [9.43, -0.064, 18.269], [10.852, 3.352, 21.686], [2.759, 8.602, 23.682], [2.868, 0.04, 14.162], [5.559, 5.115, 23.624], [3.107, 8.621, 18.314], [4.19, 8.607, 22.148], [0.66, 3.247, 19.574], [5.815, 6.899, 19.508], [6.176, 1.15, 14.948], [5.561, 1.614, 23.626], [10.238, 8.776, 16.544], [10.852, 6.855, 21.686], [5.6, 6.859, 21.666], [7.056, 1.701, 19.879], [9.852, 3.528, 17.872], [9.443, 5.11, 22.17], [4.426, 8.452, 20.004], [9.442, 1.61, 22.17], [1.61, 6.855, 23.265], [8.328, 6.862, 21.875], [6.85, -0.137, 23.258], [5.559, 8.612, 23.622], [5.681, 10.226, 16.37], [1.611, 3.354, 23.265], [3.072, -0.145, 21.864], [5.599, 3.358, 21.67], [4.027, 1.167, 16.358], [4.576, 10.124, 18.168], [4.511, 1.584, 19.938], [6.852, 3.362, 23.257], [2.199, 8.337, 16.084], [6.999, 5.207, 19.91], [7.999, 5.112, 23.687], [8.58, 1.962, 16.03], [3.074, 3.358, 21.868], [10.815, 8.611, 23.642], [3.251, 1.512, 18.287], [7.178, 6.55, 17.69], [2.761, 1.604, 23.682], [6.878, 0.488, 17.78], [6.852, 6.862, 23.255], [4.495, 6.791, 17.879], [1.966, 6.932, 18.192], [11.05, -0.14, 19.549], [8.642, 8.595, 17.828], [1.779, 1.519, 19.881], [4.191, 1.607, 22.15], [8.002, 1.614, 23.692], [8.324, -0.136, 21.876], [0.766, 6.954, 16.428], [7.999, 8.614, 23.688], [4.19, 5.11, 22.15], [6.005, -0.056, 19.617], [3.071, 6.858, 21.863], [9.442, 8.613, 22.169], [9.722, 8.494, 19.938], [1.736, 8.677, 19.84], [1.744, 4.976, 19.646], [5.598, -0.14, 21.669], [10.819, 1.604, 23.639], [10.85, -0.149, 21.683], [11.072, 6.866, 19.68], [8.391, 5.097, 18.467], [10.09, 2.465, 12.452], [4.064, 1.78, 14.473], [0.74, 6.293, 12.871], [1.964, -0.162, 17.945], [1.775, 5.098, 16.588], [4.466, 5.186, 19.97], [2.998, 10.075, 12.19], [4.33, 3.433, 18.117], [6.993, 8.662, 19.347], [9.818, 6.692, 17.978], [9.718, 5.112, 20.046], [9.931, 6.272, 15.15], [8.383, 0.107, 14.1], [7.223, 8.806, 16.428], [3.163, 5.111, 18.153], [11.2, 3.195, 16.154], [1.847, 2.902, 17.853], [7.722, 2.63, 13.536], [5.902, 7.04, 15.929], [1.202, 9.916, 15.386], [4.858, 2.786, 11.342], [4.433, 1.204, 12.481], [4.131, 9.836, 10.612], [8.406, 1.763, 18.194]]}, "run_times": ["melt and quench of 2 cells with the learned potential PET-MAD, 64 runs (168 atoms): 2,034 to 7,077 s each on 4 vCPUs (AMD EPYC, Intel Xeon).", "r²SCAN relaxation, 127 runs (168 atoms): 129 to 1,223 s each on 16 vCPUs (AMD EPYC, Intel Xeon).", "HSE06 single point, 4 runs (168 atoms): 592 to 696 s each on 16 vCPUs (AMD EPYC, Intel Xeon)."]}